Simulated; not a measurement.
{"formula": "Ba6As2ON", "space_group": "P2_1/c", "property": "plasma frequency and Fermi velocity", "method": {"name": "r²SCAN+rVV10", "program": "The DFT code and BoltzTraP2 26.3.1", "known_error": "In our tests on 28 metals, its plasma frequencies missed the measured ones by 13% in the median and were mostly too high, most of all in the magnets Fe and FeSn, at 1.7 and 2.6 times the measured."}, "notes": ["BoltzTraP2 interpolated the bands from 1845 irreducible k-points. The sums over the Fermi surface are at 300 K, without spin–orbit coupling. The plasma frequency is Drude's, unscreened. All electrons are taken to have one mean free path λ, which isn't calculated. Correlations that make electrons heavier are left out."], "structure": {"cell": {"a": 7.488, "b": 7.564, "c": 13.017, "beta": 125.18}, "sites": [["Ba", "4e", 0.1824, 0.0131, 0.2511], ["Ba", "4e", 0.2477, 0.7082, 0.037], ["Ba", "4e", 0.3275, 0.2103, 0.0349], ["As", "4e", 0.2603, 0.0395, 0.75], ["O", "2a", 0, 0, 0], ["N", "2d", 0.5, 0, 0.5]], "relaxed_in": "r²SCAN+rVV10", "starting_structure": "a calculated one from the Alexandria database"}, "values": {"plasma_frequency_eV": 1.7, "rms_fermi_velocity_1e5_m_per_s": 2.8, "resistivity_times_mean_free_path_1e-16_ohm_m2": 49.9, "lowest_plasma_frequency_eV": 1.41, "highest_plasma_frequency_eV": 2.08, "resistivity_times_mean_free_path_along_best_axis_1e-16_ohm_m2": 35.0, "resistivity_times_mean_free_path_along_worst_axis_1e-16_ohm_m2": 65.9}, "ground_state": {"method": "r²SCAN+rVV10", "program": "dft", "energy_above_hull_meV_per_atom": 44, "magnetic_order": "none"}, "notes_on_the_results": {"notes": ["The plasma frequency is 2.08 eV along b, 1.53 at 3° from a and 1.41 at 3° from the normal to the ab plane, with a root mean square of 1.70. On their own k-mesh, these sums have 0.43 states per eV and atom at the Fermi level.", "The resistivity times λ is 35.0 × 10⁻¹⁶ Ω m² along b, 61.1 at 2° from a and 65.9 at 2° from the normal to the ab plane, with a harmonic mean of 49.9."]}, "run_times": {"this_property": ["r²SCAN+rVV10 single point with band energies, 10 runs (20 atoms, 72 k-points): from 33 s (bands at 42 k-points) to 3.2 min (bands at 922 k-points) on 16 vCPUs, summing to 15 min.", "BoltzTraP2, band interpolation and Boltzmann transport, 5 runs (20 atoms): from 2 s (7 bands, 42 irreducible k-points) to 12 s (8 bands, 1,845 irreducible k-points) on 4 vCPUs (AMD EPYC), summing to 21 s.", "Together these used 4.0 vCPU-hours."]}}